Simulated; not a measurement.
{"formula": "CuHPO3·2H2O", "space_group": "P2_12_12_1", "property": "altermagnetism and spin splitting", "method": {"name": "r²SCAN", "program": "dft", "known_error": "Its classing of a given order agreed with a second analysis for all 137 antiferromagnets in our tests, and r²SCAN overstated the largest splitting by 40% in the one metal that we set against photoemission (Yang et al., arXiv:2405.12575)."}, "notes": ["The remaining notes are on the crystal's structure and ground state.", "r²SCAN binds monovalent Cu in oxides too weakly against divalent Cu and the metal, by about 0.1 eV for each Cu atom in our test against measurement. So it makes Cu₂O unstable against CuO and Cu, though the real one is stable.", "r²SCAN can choose the wrong magnetic order, or give one to a crystal that really has none."], "caution": "The crystal's structure or ground state is in some doubt; see the notes after the results.", "values": {"is_altermagnet": true, "largest_spin_moment_within_a_sphere_μB": 0.73, "wave_type": "d", "mean_splitting_in_the_top_1_eV_of_filled_states_eV": 0.012, "mean_splitting_in_the_bottom_1_eV_of_empty_states_eV": 0.002, "largest_splitting_in_those_filled_states_eV": 0.102, "is_clearly_below_other_sorts_of_order": true, "best_other_order_less_best_altermagnet_meV_per_magnetic_atom": 1.9}, "structure": {"cell": {"a": 6.651, "b": 7.34, "c": 8.958}, "sites": [["Cu", "4a", 0.2306, 0.031, 0.4041], ["H", "4a", 0.0167, 0.4422, 0.3422], ["H", "4a", 0.062, 0.6449, 0.3245], ["H", "4a", 0.139, 0.692, 0.6133], ["H", "4a", 0.1208, 0.3128, 0.5591], ["H", "4a", 0.1862, 0.6321, 0.9635], ["P", "4a", 0.0111, 0.3175, 0.8523], ["O", "4a", 0.0012, 0.9722, 0.5327], ["O", "4a", 0.023, 0.8863, 0.8079], ["O", "4a", 0.0471, 0.056, 0.1862], ["O", "4a", 0.193, 0.2888, 0.4635], ["O", "4a", 0.2165, 0.2233, 0.8578]], "relaxed_in": "r²SCAN", "starting_structure": "a measured one from the Crystallography Open Database"}, "ground_state": {"method": "r²SCAN", "program": "dft", "energy_above_hull_meV_per_atom": 114, "magnetic_order": "antiferromagnetic"}, "notes_on_the_results": {"notes": ["In the calculated order, spins are parallel out to 4.51 Å, and opposed in all of the Cu–Cu pairs at 4.93 Å and in all at 5.52 Å. The real crystal's pattern can be another.", "It is an altermagnet, of d-wave type. No translation or inversion takes one spin's atoms to the other's, but a twofold screw rotation does. So the two spins' bands are split, with a sign that changes across two surfaces through Γ. Of the orders that were searched, the best that isn't an altermagnet lies 2.3 meV per Cu higher. That compares the best order of each sort on the structure and k-points of the search's rougher runs, and so leaves out what each gains by relaxing. An order that alternates from cell to cell is no altermagnet. For each of the 7 distinct ways to double the cell, the one that is most like this order was also run, with no atom moved from this order's own relaxed structure. The lowest of those, which alternates across the (001) planes, lies 1.9 meV per Cu higher. The energy that is given for the best other order counts the lowest of the doubled cells too.", "The splittings leave out spin–orbit coupling, and are between each band and the same band of the other spin at its k-point. A mean splitting is over a mesh of 251 k-points that is skewed to keep off the planes where symmetry allows no splitting. The largest splitting found in the top 1 eV of the filled states is 0.10 eV, between −0.78 and −0.68 eV from the valence top, at a point near k = (0.25, 0.31, 0.17). Bands are paired in order of energy, which understates a splitting where they cross. Here k is in the reciprocal axes of the conventional cell.", "The remaining notes are on the crystal's structure and ground state.", "Without a U, the gap in r²SCAN of a compound with moments on an open d shell can be several times too narrow."]}, "run_times": {"this_property": ["r²SCAN single point with band energies (48 atoms, 96 k-points, bands at 125 k-points, spin-polarised): 2.2 min on 16 vCPUs (AMD EPYC).", "r²SCAN single point, 8 runs (spin-polarised): from 33 s (48 atoms, 64 k-points) to 59 s (96 atoms, 32 k-points) on 16 vCPUs (AMD EPYC), summing to 6.0 min.", "Together these used 2.2 vCPU-hours."]}}